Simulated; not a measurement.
{"formula": "Sr2CuGa3Al4", "space_group": "P-4m2", "property": "orbital make-up of the electronic states", "method": {"name": "r²SCAN, with Löwdin's projections of the states", "program": "our DFT code", "known_error": "In our tests on 61 crystals, our DFT code and VASP agreed within 0.05 eV on a centre and 1 point on a share nine times in ten, but another choice of orbitals often changes a share by 10 to 60% of itself, and typically moves a centre by 0.1 eV, or by 0.3 for an early metal's d and 0.7 for a metal's p."}, "notes": ["Our DFT code projects the states on free atoms' orbitals, made orthogonal by Löwdin's method, and our own script averages over energy, so counts and shares are approximate.", "A shell's centre is the mean energy of the middle 80% of its filled states, over all its element's atoms, and its marks are the means around their 10% and 90% points. Its count includes its share of the bonds, so a formally empty shell has one too.", "Energies are from the Fermi level, and states are counted down to −12 eV, or −17 for Ga 4s, Ga 4p and Al 3p. A shell may have gaps between its marks, so its centre is a mean and needn't be a level. Weight in a distant band can pull a mark far out, and the centre too.", "Densities of states are of both spins, and are converged to about 5%, except beside narrow peaks and in dips. Those at the Fermi level are averaged over about 0.1 eV, so beside a steep edge they take in its tail.", "The rest of the states lies in shells that aren't named, such as most elements' outer s, or in no orbital, as between the atoms. Most metals' empty p shells aren't projected on, so their neighbours' counts and shares take in part of that weight.", "The empty d shell of Sr is projected on for the shares, and not for the counts.", "The d shell of Sr is wide enough to take in part of the neighbours' states, so its weight at the Fermi level can be too high."], "structure": {"cell": {"a": 4.314, "c": 11.016}, "sites": [["Sr", "2g", 0, 0.5, 0.2437], ["Cu", "1a", 0, 0, 0], ["Ga", "1b", 0.5, 0.5, 0], ["Ga", "2g", 0, 0.5, 0.6401], ["Al", "1c", 0.5, 0.5, 0.5], ["Al", "1d", 0, 0, 0.5], ["Al", "2g", 0, 0.5, 0.8767]], "relaxed_in": "r²SCAN", "starting_structure": "a calculated one from the Alexandria database"}, "values": {"filled_shells": {"Cu 3d": {"electrons_per_atom": 9.7, "centre_eV": -3.18, "lower_mark_eV": -3.7, "upper_mark_eV": -2.4}, "Ga 4s": {"electrons_per_atom": 1.1, "centre_eV": -6.81, "lower_mark_eV": -9.1, "upper_mark_eV": -2.6}, "Ga 4p": {"electrons_per_atom": 2.6, "centre_eV": -2.91, "lower_mark_eV": -6.3, "upper_mark_eV": -0.7}, "Al 3p": {"electrons_per_atom": 2.3, "centre_eV": -3.17, "lower_mark_eV": -7.9, "upper_mark_eV": -0.6}}, "states_at_the_fermi_level_per_eV_per_atom": 0.28, "mean_states_per_eV_per_atom_in_ranges_from_the_fermi_level": {"−1.5 to 0 eV": 0.38, "−0.3 to 0 eV": 0.33, "0 to 0.3 eV": 0.23, "0 to 1.5 eV": 0.29}, "shares_at_the_fermi_level_percent": {"Al 3p": 34, "Ga 4p": 26, "Sr 4d": 22, "Cu 3d": 3, "Ga 4s": 2, "the rest": 13}, "states_at_the_fermi_level_per_eV_per_atom_of_its_element": {"Sr 4d": 0.32, "Cu 3d": 0.097, "Ga 4s": 0.016, "Ga 4p": 0.24, "Al 3p": 0.24}}, "ground_state": {"method": "r²SCAN", "program": "our DFT code", "energy_above_hull_meV_per_atom": 49, "magnetic_order": "none"}, "notes_on_the_results": {"notes": ["Within 1.5 eV of the Fermi level the density of states, per eV and atom and averaged over about 0.1 eV, is highest (0.54) at −0.85 eV. Within 1.5 eV of the Fermi level it is lowest (0.20) at +0.45 eV."]}, "run_times": {"this_property": ["Our DFT code, r²SCAN single point with density of states, 2 runs (10 atoms, 256 k-points, 1,350-point k-mesh for the density of states): 24 to 28 s each on 16 vCPUs (AMD EPYC).", "Of these, the runs added for the analysis of the shells (methods run: r²SCAN) used 6.4 vCPU-minutes.", "Of these, the runs added for the analysis of the Fermi level (methods run: r²SCAN) used 7.5 vCPU-minutes.", "A calculation may also rest on runs that weren't added for it."]}}